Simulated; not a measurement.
{"formula": "Ba4Cu3Ge20", "space_group": "Pm-3n", "property": "relaxed structure and ground state", "method": {"name": "vdW-DF3-opt2", "program": "VASP 6.6.1", "in_general": "The crystal is relaxed with density functional theory in VASP, a plane-wave PAW code, using vdW-DF3-opt2, a nonlocal van der Waals functional, with spin. DFT starts from a learned potential's guess (PET-MAD or PET-OMat) where that lies near the starting structure, and from the starting structure too where the guess goes far. A few collinear magnetic orders are tried wherever a moment survives, and the relaxation keeps the starting symmetry unless such an order lowers it. All this is at 0 K, for perfectly ordered crystals, without zero-point energy, spin–orbit coupling or a Hubbard U. VASP gives the energies, forces and stresses, and our own optimiser moves the atoms and the cell, with the stress corrected for the finite cutoff."}, "values": {"volume_Å3_per_atom": 22.74, "density_g_per_cm3": 5.93, "formation_energy_eV_per_atom": -0.32, "band_gap_eV": 0.0, "magnetic_order": "none"}, "structure": {"cell": {"a": 10.709}, "sites": [["Ba", "2a", 0, 0, 0], ["Ba", "6c", 0.25, 0, 0.5], ["Cu", "6d", 0.25, 0.5, 0], ["Ge", "16i", 0.183, 0.183, 0.183], ["Ge", "24k", 0, 0.1194, 0.3175]], "relaxed_in": "vdW-DF3-opt2", "starting_structure": "a measured one from the Crystallography Open Database", "before_relaxation": {"space_group": "Pm-3n", "cell": {"a": 10.676}, "sites": [["Ba", "2a", 0, 0, 0], ["Ba", "6c", 0.25, 0, 0.5], ["Cu", "6d", 0.25, 0.5, 0], ["Ge", "16i", 0.1832, 0.1832, 0.1832], ["Ge", "24k", 0, 0.1194, 0.3148]]}}, "measured": ["Measured at an unlisted temperature: a = 10.676 Å (Johnsen et al., Chemistry of Materials 18, 4633, 2006; COD 4002394). The relaxed volume is 0.9% larger. In the measured cell, the relaxed fractional coordinates put every atom within 0.03 Å of its measured place."], "notes_on_the_results": {"notes": ["Relaxed Ba₄Cu₃Ge₂₀: space group Pm-3n, 54 atoms in the primitive cell, 22.74 Å³ per atom, 5.93 g/cm³", "Neighbours: Ba1 has 20 Ge (8 at 3.39 and 12 at 3.63 Å). Ba2 has 20 Ge (8 at 3.55, 8 at 3.98 and 4 at 4.14 Å) and 4 Cu at 3.79 Å. Cu has 4 Ge at 2.40 Å and 4 Ba at 3.79 Å. Ge1 has 4 Ge (1 at 2.49 and 3 at 2.53 Å), 4 Ba (1 at 3.39 and 3 at 3.98 Å) and 3 Cu at 3.98 Å [6 more Ge at 3.92 to 4.00 Å]. Ge2 has 1 Cu at 2.40 Å, 3 Ge (2 at 2.53 and 1 at 2.56 Å) and 4 Ba (2 at 3.55, 1 at 3.63 and 1 at 4.14 Å) [7 more Ge at 3.91 to 4.05 Å].", "Formation energy: −0.320 eV per atom, from bcc Ba (space group Im-3m), fcc Cu (space group Fm-3m) and Ge (space group Fd-3m).", "Magnetism: no moments survive from a start with parallel spins.", "Band gap (vdW-DF3-opt2): none, so it is a metal. The density of states at the Fermi level, averaged over about 0.1 eV, is 0.30 per eV per atom."]}, "run_times": {"this_calculation": ["The learned potential PET-MAD, first guess at the structure, which DFT may not use (54 atoms): 14 s on 4 vCPUs (AMD EPYC).", "VASP, vdW-DF3-opt2 single point, 2 runs (54 atoms): 6.6 min (4 k-points, spin-polarised, light settings) and 25 min (54 k-points) on 32 vCPUs.", "The learned potential PET-OMat, finite-difference Hessian to precondition DFT's relaxation (54 atoms): 11 s on 4 vCPUs (AMD EPYC).", "VASP, vdW-DF3-opt2 relaxation (54 atoms, 3×3×3 k-mesh, 7 steps): 64 min on 32 vCPUs (Intel Xeon).", "VASP, vdW-DF3-opt2 single point with band energies (54 atoms, 54 k-points, bands at 26 k-points): 59 min on 32 vCPUs (AMD EPYC).", "Together these used 82 vCPU-hours."]}}